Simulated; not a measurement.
{"formula": "Ti10FeAs5", "space_group": "I422", "property": "electric field gradients and quadrupole couplings", "method": {"name": "r²SCAN", "program": "dft", "known_error": "In our tests on 74 crystals, none a known magnet or with a U, 83 quadrupole couplings lay typically 10% from the measured ones, but small ones can be far off, and in four salts with nearly degenerate d orbitals Fe's Mössbauer splittings were mostly 1.6 to 3 times too large."}, "notes": ["The gradients are for atoms at rest. Vzz is the tensor's principal value of largest size. A coupling is the size of eQVzz/h, for the isotope's tabulated quadrupole moment Q (Stone, IAEA, INDC(NDS)-0833, 2021). A site's number counts its element's sites in the structure's order.", "The gradients are those of the magnetic state, whose order, uneven filling of the orbitals or slight distortion can give a site a gradient or an asymmetry that the structure's symmetry forbids. Where it makes a site's atoms differ, the largest is given. An NQR line leaves out the hyperfine field of that order, which would split it.", "The remaining notes are on the crystal's structure and ground state.", "r²SCAN puts the magnetic metals Cr, Fe and Co too low in energy beside many of their compounds, so one that has been made can seem unstable, most of all where that element is among its competing phases.", "r²SCAN can give a metal moments that are too large, or that the real one lacks, and can choose the wrong order."], "caution": "Some of these results are doubtful; see the notes after them.", "values": {"sites": {"Ti1": {"Vzz_1e21_V_per_m2": -1.29, "asymmetry": 0.12, "isotope": "49Ti", "quadrupole_coupling_size_MHz": 7.69, "highest_NQR_line_MHz": 1.65}, "Ti2": {"Vzz_1e21_V_per_m2": -3.13, "asymmetry": 0.24, "isotope": "49Ti", "quadrupole_coupling_size_MHz": 18.7, "highest_NQR_line_MHz": 3.99}, "Fe": {"Vzz_1e21_V_per_m2": 4.08, "asymmetry": 0.08}, "As1": {"Vzz_1e21_V_per_m2": 3.18, "asymmetry": 0.0, "Vzz_axis": "along c (towards a neighbouring Fe)", "isotope": "75As", "quadrupole_coupling_size_MHz": 23.9, "highest_NQR_line_MHz": 12.0}, "As2": {"Vzz_1e21_V_per_m2": -8.54, "asymmetry": 0.99, "isotope": "75As", "quadrupole_coupling_size_MHz": 64.2, "highest_NQR_line_MHz": 37.0}}}, "structure": {"cell": {"a": 9.901, "c": 5.034}, "sites": [["Ti", "4c", 0, 0.5, 0], ["Ti", "16k", 0.078, 0.2167, 0.2465], ["Fe", "2a", 0, 0, 0], ["As", "2b", 0, 0, 0.5], ["As", "8j", 0.1611, 0.6611, 0.25]], "relaxed_in": "r²SCAN", "starting_structure": "a calculated one, made by putting other elements into a structure from the Materials Project or the Crystallography Open Database and relaxing it with the learned potential PET-OMat"}, "ground_state": {"method": "r²SCAN", "program": "dft", "energy_above_hull_meV_per_atom": 36, "magnetic_order": "antiferromagnetic"}, "notes_on_the_results": {"notes": ["By Löwdin's projections, As1's p orbital along the axis of Vzz holds 1.31 electrons, and the two across it 1.33 each on average; As2's p orbital along the axis of Vzz holds 1.37 electrons, and the two across it 1.32 each on average. These counts move charge from anions to cations, so they compare only between sites with like neighbours, and to about 0.03 electron. In our tests an imbalance of under 0.2 electron followed the gradient poorly.", "At Ti1, Ti2 and Fe, a coarser mesh of k-points may change the gradient by up to a quarter, or by 0.04 × 10²¹ V/m² where it is small.", "Where the asymmetry is near 1, Vzz's sign and axis say little."]}, "run_times": {"this_property": ["r²SCAN single point with electric field gradients, 2 runs (32 atoms, spin-polarised): 2.2 min (108 k-points) and 4.4 min (216 k-points) on 16 vCPUs (AMD EPYC).", "r²SCAN single point (32 atoms, 180 k-points, spin-polarised): 3.8 min on 16 vCPUs (AMD EPYC).", "Together these used 2.8 vCPU-hours."]}}